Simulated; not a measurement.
{"formula": "C6H6F4N2O3", "space_group": "P2_1", "property": "Bader charges", "method": {"name": "r²SCAN+rVV10, with Bader's analysis of the density", "program": "our DFT code", "known_error": "In our tests on over 100 crystals, our DFT code's and VASP's mean charges of an element differed by 0.01 e in the median, and by about 0.3 e at most, in perchlorates, where our DFT code's match a calculation with all the electrons."}, "notes": ["Sites are numbered by element in the order of the structure's list, and are given only where an element's atoms differ by 0.05 e or more.", "A Bader charge is not an oxidation state: in a salt it's usually smaller, and in an alloy it also counts how the atoms share the space.", "Our own script averages the atoms' charges, and gives any maximum of the density on a bond between two like atoms of a non-metal or metalloid to those atoms.", "The remaining notes are on the crystal's structure and ground state.", "In a crystal of molecules, the gap in r²SCAN+rVV10 was typically 35 to 45% narrower than by G₀W₀ in our tests."], "structure": {"cell": {"a": 5.275, "b": 6.641, "c": 11.757, "beta": 101.92}, "sites": [["C", "2a", 0.0593, 0, 0.1823], ["C", "2a", 0.0795, 0.6399, 0.1493], ["C", "2a", 0.1915, 0.8251, 0.1988], ["C", "2a", 0.2315, 0.8959, 0.6385], ["C", "2a", 0.3067, 0.3359, 0.9351], ["C", "2a", 0.3024, 0.726, 0.5652], ["H", "2a", 0.0202, 0.9051, 0.6208], ["H", "2a", 0.1376, 0.143, 0.2171], ["H", "2a", 0.2667, 0.0339, 0.95], ["H", "2a", 0.2849, 0.6361, 0.8967], ["H", "2a", 0.3078, 0.0361, 0.6097], ["H", "2a", 0.4994, 0.9117, 0.7814], ["O", "2a", 0.1857, 0.4732, 0.1614], ["O", "2a", 0.3236, 0.8566, 0.7569], ["O", "2a", 0.4693, 0.8367, 0.0067], ["N", "2a", 0.1666, 0.1618, 0.9166], ["N", "2a", 0.1852, 0.5034, 0.8842], ["F", "2a", 0.2146, 0.7605, 0.451], ["F", "2a", 0.2025, 0.5488, 0.5898], ["F", "2a", 0.4351, 0.8167, 0.2595], ["F", "2a", 0.4378, 0.2005, 0.4183]], "relaxed_in": "r²SCAN+rVV10", "starting_structure": "a measured one from the Crystallography Open Database"}, "values": {"mean_charges_e": {"C": 1.17, "H": 0.34, "O": -1.23, "N": -1.34, "F": -0.68}, "charges_of_unlike_sites_e": {"C1": 0.52, "C2": 1.49, "C3": 0.59, "C4": 0.6, "C5": 2.02, "C6": 1.82, "H1": 0.07, "H2": 0.18, "H3": 0.55, "H4": 0.54, "H5": 0.07, "H6": 0.64, "O1": -1.23, "O2": -1.19, "O3": -1.26}, "mean_basin_volumes_Å3": {"C": 6.4, "H": 4.1, "O": 16.0, "N": 13.3, "F": 15.5}}, "ground_state": {"method": "r²SCAN+rVV10", "program": "our DFT code", "energy_above_hull_meV_per_atom": 202, "magnetic_order": "none"}, "notes_on_the_results": {"notes": ["The remaining notes are on the crystal's structure and ground state.", "Its volume ends 6% smaller than in the measured structure from which it began. The calculation leaves out thermal and zero-point expansion."]}, "run_times": {"this_property": ["Our DFT code, r²SCAN+rVV10 single point with Bader charges (42 atoms, 108 k-points): 26 s on 16 vCPUs (AMD EPYC)."]}}